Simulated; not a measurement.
{"formula": "CdZnSe2", "space_group": "Pnma", "property": "Bader charges", "method": {"name": "r²SCAN+rVV10, with Bader's analysis of the density", "program": "our DFT code", "known_error": "In our tests on over 100 crystals, our DFT code's and VASP's mean charges of an element differed by 0.01 e in the median, and by about 0.3 e at most, in perchlorates, where our DFT code's match a calculation with all the electrons."}, "notes": ["Sites are numbered by element in the order of the structure's list, and are given only where an element's atoms differ by 0.05 e or more.", "A Bader charge is not an oxidation state: in a salt it's usually smaller, and in an alloy it also counts how the atoms share the space.", "Our own script averages the atoms' charges, and gives any maximum of the density on a bond between two like atoms of a non-metal or metalloid to those atoms.", "The remaining notes are on the crystal's structure and ground state.", "The gap in r²SCAN+rVV10 is typically 20 to 30% too narrow, by our tests."], "values": {"mean_charges_e": {"Cd": 0.85, "Zn": 0.83, "Se": -0.84}, "charges_of_unlike_sites_e": {"Se1": -0.81, "Se2": -0.87}, "mean_basin_volumes_Å3": {"Cd": 20.4, "Zn": 14.6, "Se": 31.1}}, "structure": {"cell": {"a": 6.739, "b": 3.949, "c": 14.593}, "sites": [["Cd", "4c", 0.1737, 0.25, 0.0909], ["Zn", "4c", 0.3036, 0.25, 0.8374], ["Se", "4c", 0.163, 0.25, 0.6846], ["Se", "4c", 0.2877, 0.25, 0.4305]], "relaxed_in": "r²SCAN+rVV10", "starting_structure": "a calculated one from the Alexandria database"}, "ground_state": {"method": "r²SCAN+rVV10", "program": "our DFT code", "energy_above_hull_meV_per_atom": 85, "magnetic_order": "none"}, "notes_on_the_results": {"notes": ["The remaining notes are on the crystal's structure and ground state.", "Another structure of this formula, one built by analogy in space group I-42d, lies 81 meV per atom below the crystal."]}, "run_times": {"this_property": ["Our DFT code, r²SCAN+rVV10 single point with Bader charges (16 atoms, 112 k-points): 18 s on 16 vCPUs (AMD EPYC)."]}}